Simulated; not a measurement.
{"formula": "SrNi(SO4)2", "space_group": "R-3", "property": "phonon spectrum", "method": {"name": "harmonic phonons by finite displacements in r²SCAN+U", "program": "The DFT code for the forces and phonopy 4.13 for the interpolation, with our own scripts for the force constants and sums", "known_error": "In our tests of r²SCAN on magnetic insulators, mostly with a U, the highest optical frequency at Γ, without any longitudinal shift, was typically 1% from the measured one and at worst 35% (17 crystals), and the entropy, which lacks the spins' part, up to 22% too low (4)."}, "notes": ["The force constants are from frozen waves at 4 distinct wavevectors, on a superlattice that is at least 9 Å across.", "The LO–TO splitting is from Born charges and ε∞ found by perturbation theory with PBEsol+U, on the crystal as relaxed in PBEsol+U, with a U of 6.2 eV on Ni, so the longitudinal modes and the highest frequency are less sure than the rest.", "The optical frequencies at Γ are without the shift of the longitudinal modes.", "On a superlattice under 10 Å across the displacements may be off by 5% or more, since it has few of the long waves on which they rest.", "The sums over the modes are given whether or not the crystal survives to each temperature, and leave out anharmonicity, thermal expansion and the spins' part.", "An instability between the calculated wavevectors could be missed, as could a weak one to a uniform strain.", "The Debye temperature is that of a Debye spectrum with the same mean frequency, and can lie far from the usual one, which rests on the sound waves.", "The dispersion's lines are in the reciprocal axes of the conventional cell, and run from Γ up to the wave that doubles the primitive cell. A point with * is interpolated, which is least sure for the lowest branches, and can make a real mode imaginary. At ζ = 0 the longitudinal modes have their shift for that direction. On a superlattice under 10 Å across, a low mode with * can be off by half or more, as one was in our test of HfVGe.", "Wavevectors q are in the reciprocal axes of the conventional cell.", "The remaining notes are on the crystal's structure and ground state.", "In our tests on oxides of divalent Mn or Ni, the gap in r²SCAN with a U was mostly too narrow, by up to 1.8 eV.", "r²SCAN+U can choose the wrong magnetic order, or give one to a crystal that really has none."], "caution": "The crystal's structure or ground state is in some doubt; see the notes after the results.", "structure": {"cell": {"a": 4.764, "c": 21.249}, "sites": [["Sr", "3a", 0, 0, 0], ["Ni", "3b", 0, 0, 0.5], ["S", "6c", 0, 0, 0.2459], ["O", "6c", 0, 0, 0.3158], ["O", "18f", 0.0083, 0.3002, 0.225]], "relaxed_in": "r²SCAN+U (U = 2.4 eV on Ni)", "starting_structure": "a calculated one from the Alexandria database"}, "values": {"has_imaginary_modes": false, "highest_frequency_cm-1": 1210, "optical_frequencies_at_gamma_cm-1": [103, 103, 119, 138, 138, 152, 152, 209, 215, 219, 219, 243, 243, 309, 321, 454, 454, 473, 473, 589, 602, 635, 635, 635, 635, 994, 998, 1087, 1104, 1104, 1106, 1106, 1170], "highest_longitudinal_frequency_at_gamma_cm-1": 1202, "frequencies_at_zone_boundary_cm-1": {"q = (0, 1/2, 1)": [66, 88, 97, 120, 124, 139, 139, 169, 172, 183, 201, 204, 222, 225, 243, 253, 259, 303, 454, 460, 468, 479, 590, 595, 633, 641, 643, 647, 992, 994, 1093, 1106, 1116, 1127, 1151, 1210], "q = (0, 0, 3/2)": [72, 72, 73, 73, 90, 116, 141, 141, 167, 167, 186, 186, 209, 234, 256, 256, 308, 341, 461, 461, 468, 468, 605, 608, 631, 631, 639, 639, 996, 997, 1105, 1105, 1106, 1106, 1170, 1182], "q = (1/2, 0, 1/2)": [75, 89, 118, 122, 125, 143, 156, 168, 172, 188, 195, 204, 207, 214, 242, 250, 256, 306, 460, 460, 467, 472, 591, 595, 636, 639, 639, 653, 992, 994, 1102, 1110, 1116, 1128, 1150, 1202]}, "dispersion_cm-1": {"(ζ, 0, 0)": {"ζ = 0": [0, 0, 0, 103, 114, 119, 138, 152, 152, 152, 209, 215, 219, 219, 243, 294, 309, 321, 454, 455, 473, 473, 589, 602, 635, 635, 635, 653, 995, 998, 1087, 1104, 1107, 1107, 1170, 1202], "ζ = 3/4*": [60, 71, 95, 112, 126, 132, 144, 148, 171, 183, 186, 201, 209, 220, 247, 259, 296, 303, 457, 465, 467, 472, 586, 600, 634, 636, 641, 654, 992, 996, 1098, 1106, 1117, 1126, 1150, 1197], "ζ = 3/2": [66, 88, 97, 120, 124, 139, 139, 169, 172, 183, 201, 204, 222, 225, 243, 253, 259, 303, 454, 460, 468, 479, 590, 595, 633, 641, 643, 647, 992, 994, 1093, 1106, 1116, 1127, 1151, 1210]}, "(ζ, ζ, 0)": {"ζ = 0": [0, 0, 0, 103, 114, 119, 138, 152, 152, 152, 209, 215, 219, 219, 243, 294, 309, 321, 454, 455, 473, 473, 589, 602, 635, 635, 635, 653, 995, 998, 1087, 1104, 1107, 1107, 1170, 1202], "ζ = 1/3*": [67, 105, 106, 121, 128, 143, 150, 167, 182, 186, 197, 200, 201, 225, 229, 252, 281, 283, 458, 461, 468, 473, 593, 593, 635, 639, 640, 651, 994, 994, 1098, 1101, 1132, 1139, 1142, 1196], "ζ = 1/2": [66, 88, 97, 120, 124, 139, 139, 169, 172, 183, 201, 204, 222, 225, 243, 253, 259, 303, 454, 460, 468, 479, 590, 595, 633, 641, 643, 647, 992, 994, 1093, 1106, 1116, 1127, 1151, 1210]}, "(0, 0, ζ)": {"ζ = 0": [0, 0, 0, 103, 103, 138, 138, 152, 152, 153, 209, 219, 219, 230, 243, 243, 309, 341, 454, 454, 473, 473, 602, 608, 635, 635, 635, 635, 995, 998, 1104, 1104, 1107, 1107, 1170, 1176], "ζ = 3/4*": [40, 40, 51, 95, 95, 139, 139, 141, 158, 158, 203, 203, 209, 232, 251, 251, 308, 341, 457, 457, 471, 471, 603, 608, 632, 632, 638, 638, 995, 998, 1105, 1105, 1106, 1106, 1170, 1180], "ζ = 3/2": [72, 72, 73, 73, 90, 116, 141, 141, 167, 167, 186, 186, 209, 234, 256, 256, 308, 341, 461, 461, 468, 468, 605, 608, 631, 631, 639, 639, 996, 997, 1105, 1105, 1106, 1106, 1170, 1182]}}, "density_of_states": {"bin_width_cm-1": 100, "percent_of_modes": [7, 24, 17, 2, 11, 5, 12, 0, 0, 6, 3, 12, 2]}, "mean_frequency_cm-1": 488, "mean_frequency_by_element_cm-1": {"Sr": 103, "Ni": 211, "S": 691, "O": 521}, "debye_temperature_of_the_mean_frequency_K": 937, "widest_gap_cm-1": 336, "branch_groups": [{"branches": 18, "range_cm-1": [0, 341], "kinetic_energy_percent": {"O": 56, "Sr": 17, "Ni": 16, "S": 11}}, {"branches": 4, "range_cm-1": [454, 479], "kinetic_energy_percent": {"O": 99}}, {"branches": 2, "range_cm-1": [585, 608], "kinetic_energy_percent": {"O": 79, "S": 20}}, {"branches": 4, "range_cm-1": [629, 655], "kinetic_energy_percent": {"O": 78, "S": 21}}, {"branches": 2, "range_cm-1": [991, 998], "kinetic_energy_percent": {"O": 100}}, {"branches": 6, "range_cm-1": [1086, 1210], "kinetic_energy_percent": {"O": 56, "S": 44}}], "zero_point_energy_meV_per_atom": 90.8, "vibrational_free_energy_meV_per_atom": {"50 K": 91, "100 K": 89, "200 K": 80, "298 K": 65, "600 K": -14, "1000 K": -169}, "vibrational_entropy_J_per_K_mol_atoms": {"50 K": 1.3, "100 K": 4.9, "200 K": 12.1, "298 K": 18.0, "600 K": 31.3, "1000 K": 42.8}, "isochoric_heat_capacity_J_per_K_mol_atoms": {"50 K": 3.0, "100 K": 7.7, "200 K": 13.1, "298 K": 16.4, "600 K": 21.4, "1000 K": 23.5}, "isochoric_specific_heat_at_298_K_J_per_g_K": 0.58, "mean_on_site_force_constant_N_per_m": {"Sr": 66, "Ni": 184, "S": 1244, "O": 369}, "rms_displacement_along_one_axis_at_298_K_Å": {"Sr": 0.104, "Ni": 0.077, "S": 0.073, "O": 0.096}, "rms_displacement_along_one_axis_at_0_K_Å": {"Sr": 0.046, "Ni": 0.041, "S": 0.04, "O": 0.059}, "rms_displacement_by_axis_at_298_K_Å": {"Sr": {"c": 0.117, "perpendicular to c": 0.096}, "Ni": {"c": 0.082, "perpendicular to c": 0.074}, "S": {"c": 0.079, "perpendicular to c": 0.069}, "O": {"c": 0.104, "perpendicular to c": 0.092}}}, "ground_state": {"method": "r²SCAN+U", "program": "dft", "energy_above_hull_meV_per_atom": 23, "magnetic_order": "ferromagnetic", "kind_of_order_is_decided_in_this_method": false}, "notes_on_the_results": {"notes": ["The zone's boundary is listed only where a wave doubles the cell. The softest mode there has 73% of its kinetic energy on Sr and 15% on O, and moves the atoms mostly along c. Sr moves furthest.", "The forces are those of its calculated ferromagnetic order at 0 K.", "The remaining notes are on the crystal's structure and ground state.", "The magnetic order is undecided, since the lowest states are too close to rank with confidence."]}, "run_times": {"this_property": ["r²SCAN+U single point (12 atoms, 128 k-points, spin-polarised): 18 s on 4 vCPUs (AMD EPYC).", "r²SCAN+U single point, 59 runs (spin-polarised): from 14 s (12 atoms, 128 k-points) to 51 s (24 atoms, 64 k-points) on 16 vCPUs (AMD EPYC), summing to 27 min.", "PBEsol+U single point, 2 runs (12 atoms, spin-polarised): 8 s (81 k-points) and 18 s (320 k-points) on 4 vCPUs (AMD EPYC).", "PBEsol+U relaxation (12 atoms, 81 k-points, spin-polarised, 6 steps): 13 s on 4 vCPUs (AMD EPYC).", "PBEsol+U single point with band energies, 2 runs (12 atoms, 320 k-points, spin-polarised): 11 s (bands at 69 k-points) and 11 s (bands at 61 k-points) on 16 vCPUs (AMD EPYC).", "PBEsol+U DFPT permittivity and Born charges with their ground state (12 atoms, 81 k-points, further k-points of its own for the field's response, spin-polarised): 17 s on 16 vCPUs (AMD EPYC).", "phonopy, phonon spectrum and thermal properties from given force constants (12 atoms): 7 s on 4 vCPUs (AMD EPYC).", "phonopy, phonon density of states from given force constants (12 atoms): 4 s on 4 vCPUs (AMD EPYC).", "phonopy, phonon dispersion from given force constants (12 atoms): 1 s on 4 vCPUs (AMD EPYC).", "Together these used 7.5 vCPU-hours."]}}